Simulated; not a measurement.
{"formula": "Zr2Pd3Au2", "space_group": "C2/m", "property": "Bader charges", "method": {"name": "r²SCAN, with Bader's analysis of the density", "program": "our DFT code", "known_error": "In our tests on over 100 crystals, our DFT code's and VASP's mean charges of an element differed by 0.01 e in the median, and by about 0.3 e at most, in perchlorates, where our DFT code's match a calculation with all the electrons."}, "notes": ["A Bader charge is not an oxidation state: in a salt it's usually smaller, and in an alloy it also counts how the atoms share the space.", "Our own script averages the atoms' charges, and gives any maximum of the density on a bond between two like atoms of a non-metal or metalloid to those atoms.", "Electrons between the atoms, as in an electride, count as an atom's unless the density has a maximum there.", "The values leave out spin–orbit coupling."], "values": {"mean_charges_e": {"Zr": 1.8, "Pd": -0.6, "Au": -0.89}, "mean_basin_volumes_Å3": {"Zr": 12.9, "Pd": 17.4, "Au": 21.0}}, "structure": {"cell": {"a": 9.261, "b": 3.914, "c": 6.659, "beta": 95.93}, "sites": [["Zr", "4i", 0.419, 0, 0.2596], ["Pd", "2a", 0, 0, 0], ["Pd", "4i", 0.2893, 0, 0.8622], ["Au", "4i", 0.1384, 0, 0.4252]], "relaxed_in": "r²SCAN", "starting_structure": "a calculated one from the Alexandria database"}, "ground_state": {"method": "r²SCAN", "program": "our DFT code", "energy_above_hull_meV_per_atom": 18, "magnetic_order": "none"}, "run_times": {"this_property": ["Our DFT code, r²SCAN single point with Bader charges (7 atoms, 784 k-points): 13 s on 16 vCPUs (AMD EPYC)."]}}